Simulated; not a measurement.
{"step": "Ru(CH3)Cp(CO)2* + O* → Ru(CH3)(CO)2* + cyclo[CH(O)CHCHCHCH]*", "covered_by": "O*, 16 in the cell, or 10.1 a nm²", "abbreviations": {"Cp": "cyclopentadienyl, C5H5"}, "face": "Ru(0001)", "about": "Part of a network of reactions for the thermal atomic layer deposition of Ru on itself. The slab was cut from the crystal at rev-vdW-DF2's lattice (a = 2.711, c = 4.276 Å), and is 6.4 Å thick, with its lowest 50% of atoms held. In rev-vdW-DF2's tests of this slab with Cl, CO and an adatom, a finer k-mesh than the energies' moved an energy of adsorption by up to 0.01 eV (0.5%), a wider cell (where the site was the same) by 0.01 eV (0.6%), and more held layers by 0.07 eV (3.3%), where the percentages are of those energies' mean size.", "method": "Plane-wave PAW DFT in our DFT code. rev-vdW-DF2 made the structures and vibrations, from starts that learned potentials proposed, and r²SCAN+rVV10, optB88-vdW and RPBE are single points on those structures. optB88-vdW is close kin to rev-vdW-DF2, so their agreement shows little. RPBE has no dispersion, so it binds large fragments too weakly, to the slab and to each other. A star marks what is adsorbed. Energies are electronic, with no zero-point energy unless they say so. PET-MAD ran with D3 dispersion. The slab is Ru100, with its lowest 50 atoms held, in a cell of 1.59 nm² by 27.5 Å, with a dipole correction. Its k-mesh is 2×2 shifted for structures and 3×3 shifted for energies, which are extrapolated from a Gaussian smearing of 0.2 eV. Each energy had a search for lower electronic states. rev-vdW-DF2's also tested for a magnet, and the other methods have spin only where it found one. In a bond or a structure the slab's atoms are marked (s) and the layer's (l), and z is from the slab's highest atom under the layer alone. Atoms count as bonded within 1.22 times the sum of their covalent radii plus 0.1 Å, and hollows of different stacking aren't told apart. Wavenumbers are with the slab held still, so by the reduced mass the stretch of a bond to one of its atoms is too low, by up to about half where that atom is much the lighter. The layer is held still too, so the stretch of a heavy atom's bond to one of its light atoms can be several times too low. The layer's copies are spectators, and whatever the equation names is added to them. Every structure has that same count, which stay whole on the slab but are arranged anew, and its energy is taken against the layer alone, as its own search arranged it, which needn't be the lowest way. What is added can squeeze the spectators into the rest of a small cell, which can cost more than on a wide face at this coverage. Only a metal atom that is added, bare or in a complex, may bond to spectators, and not if one of its ligands is their like. Any other bond to one counts as another species, and so as another step. Whether such a layer would form, or last at a process's temperature, isn't tested here. Each reactant and product is at its lowest found, in a cell of its own with the whole layer. But Ru(CH3)Cp(CO)2* was sought by landing the free molecule, so a lower form may lie behind a barrier. A path may pass through such a form, and the values still count from the given one.", "the_layer_alone_in_rev-vdW-DF2": {"copies_by_their_bonds": {"O to 3 Ru": 16}}, "search": "The learned potential PET-MAD began 64 scans, tried tops in 96 further arrangements of the spectators, and refined the lowest.", "known_errors": ["Against 15 barriers of small molecules on Ru, Rh, Ir and NiAl, derived from measurements (three are those of functionals that match molecular beams, one of them RPBE), the mean absolute error was 0.41 eV (46% of the mean size) in rev-vdW-DF2, 0.50 (55%) in r²SCAN+rVV10, 0.35 (39%) in optB88-vdW and 0.16 (18%) in RPBE. On average rev-vdW-DF2 put the 7 from the gas 0.56 eV (77%) too low, the 5 splittings on the surface 0.29 eV (31%) too low and the 3 recombinations 0.28 eV (22%) too high. In rev-vdW-DF2, 29 differences between them of over 0.2 eV (0.87 on average) were 58% off, and 86% had the right sign. So rev-vdW-DF2 missed our pass mark (0.2 eV and 25%, with differences under 50% off and 85% right in sign). RPBE met it. Trends between faces are barely tested. No measured case had a halogen, a precursor or a large ligand, or was on Mo or a silicide.", "In all 26 whole reactions that were checked against tabulated enthalpies (of metal halides, carbonyls and RuO₄), all four methods put the way from the gaseous precursor to the film too far uphill, by a mean 1.6 to 1.9 eV a molecule (47% to 57% of the mean size). Their spread doesn't show this error, and how it's shared among the steps is unknown.", "That check is of clean faces. Among spectators only two values were checked, water's binding among O on Ru and CO's barrier to burning among O on Rh (with 0.44 of a layer, against the measured 0.5), and the mean absolute error was 0.18 eV (20% of the mean size) in rev-vdW-DF2, 0.33 (37%) in r²SCAN+rVV10, 0.18 (21%) in optB88-vdW and 0.27 (30%) in RPBE. These are too few for a pass.", "A lower arrangement may exist. A fragment that is no step's reactant has seldom had such a start.", "Of 161 random states and tops on covered faces, a search twice as long from another seed found one lower by over 0.1 eV for 29 (18%), by 1.12 eV at most, and only a higher one for 25. It found one for 1 of the 2 that had none.", "In 14 random cases with no spin in the narrower cells, VASP's r²SCAN+rVV10 gave the saddles' heights over their two ends within 0.008 eV of this program's on average (1.0% of their mean size), and 0.04 eV at worst."], "outcome": "Its barrier is unknown, which doesn't show that the step is slow. DFT converged no saddle on the lowest proposed path, and gave no sound estimate of its top.", "doubts": ["Some of these results are doubtful; see the notes after them."], "notes_on_the_results": {"doubts": ["On PET-MAD 16 of 112 starts of Ru(CH3)Cp(CO)2* on the clean face broke up, so it may split as it lands. Its state is only the lowest that stayed whole."]}, "run_times": ["a search for a fragment's layers with the learned potential PET-MAD (137 atoms): 3,325 s on 16 vCPUs (AMD EPYC).", "anneals by molecular dynamics, and relaxations with a learned potential, and not DFT (116 atoms): 103 s on one shared H100.", "relaxations with a learned potential, and not DFT (116 atoms): 1 s on one shared H100.", "rev-vdW-DF2 relaxation of a slab in our DFT code, 4 runs (116 atoms): 72 to 121 s each on 16 vCPUs (AMD EPYC).", "rev-vdW-DF2 single point on a slab in our DFT code, with a search for lower electronic states, 3 runs (116 atoms): 77 to 1,006 s each on 16 vCPUs (AMD EPYC).", "a search for a fragment's poses with the learned potential PET-MAD (119 atoms): 1,992 s on 16 vCPUs (Intel Xeon).", "a search for a step's saddles with the learned potential PET-MAD, 2 runs (120 to 136 atoms): 4,608 to 8,899 s each on 16 vCPUs (Intel Xeon).", "a search for a fragment's poses among spectators with the learned potential PET-MAD (135 atoms): 1,080 s on 16 vCPUs (AMD EPYC).", "rev-vdW-DF2 search for a saddle and its ends in our DFT code, with the learned potential PET-MAD choosing the steps (136 atoms): 13,390 s on 16 vCPUs (AMD EPYC).", "r²SCAN+rVV10 single point on a slab in our DFT code, with a search for lower electronic states (116 atoms): 572 s on 16 vCPUs (AMD EPYC).", "optB88-vdW single point on a slab in our DFT code, with a search for lower electronic states (116 atoms): 109 s on 16 vCPUs (AMD EPYC).", "RPBE single point on a slab in our DFT code, with a search for lower electronic states (116 atoms): 77 s on 16 vCPUs (AMD EPYC).", "rev-vdW-DF2 relaxation of a held top in our DFT code, with the learned potential PET-MAD choosing the steps (136 atoms): 398 s on 16 vCPUs (AMD EPYC)."]}